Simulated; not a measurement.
{"formula": "SrPbO3", "space_group": "Pnma", "property": "the gap and the moments in a hybrid functional", "method": {"name": "a hybrid functional, starting from the crystal as relaxed in r²SCAN", "program": "dft", "settings": {"hybrid": "r2SCANh"}, "run_in": "r²SCANh", "as_run": ["The DFT code calculated the crystal as relaxed in r²SCAN, with no atom moved, in r²SCANh, which has 10% exact exchange at every range, with the rest of exchange and correlation from r²SCAN."], "in_general": "Bands and any moments are made self-consistent in the hybrid from the ground state's magnetic order, with atoms held and without spin–orbit coupling. The less a crystal screens, the more exact exchange it needs. In our tests against 125 nonmagnetic solids' measured gaps, HSE06 was mostly nearer where PBE0 gave under 5 eV, which averaged 0.5 too wide. PBE0 was nearer above. Beyond 6.5 eV both fell short. The DFT code gives the levels and the moments, and our own scripts find the band edges among them."}, "notes": ["The DFT code calculated the crystal as relaxed in r²SCAN, with no atom moved, in r²SCANh, which has 10% exact exchange at every range, with the rest of exchange and correlation from r²SCAN."], "structure": {"cell": {"a": 6.013, "b": 8.355, "c": 5.876}, "sites": [["Sr", "4c", 0.0491, 0.25, 0.4875], ["Pb", "4a", 0, 0, 0], ["O", "4c", 0.4639, 0.25, 0.597], ["O", "8d", 0.2045, 0.5511, 0.7016]], "relaxed_in": "r²SCAN", "starting_structure": "a measured one from the Crystallography Open Database"}, "values": {"band_gap_by_r²SCANh_in_eV": 1.44}, "notes_on_the_results": {"notes": ["Band gap (r²SCANh): 1.44 eV, direct, at Γ. r²SCAN's own gap is 1.00 eV, and direct."]}, "run_times": {"this_calculation": ["r²SCANh single point with band energies (20 atoms, 64 k-points, bands at 2 k-points): 36 s on 16 vCPUs (AMD EPYC)."]}}